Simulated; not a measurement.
{"formula": "C17H17NO3", "space_group": "P2_1/m", "property": "Bader charges", "method": {"name": "r²SCAN+rVV10, with Bader's analysis of the density", "program": "our DFT code", "known_error": "In our tests on over 100 crystals, our DFT code's and VASP's mean charges of an element differed by 0.01 e in the median, and by about 0.3 e at most, in perchlorates, where our DFT code's match a calculation with all the electrons."}, "notes": ["Sites are numbered by element in the order of the structure's list, and are given only where an element's atoms differ by 0.05 e or more.", "A Bader charge is not an oxidation state: in a salt it's usually smaller, and in an alloy it also counts how the atoms share the space.", "Our own script averages the atoms' charges, and gives any maximum of the density on a bond between two like atoms of a non-metal or metalloid to those atoms.", "The remaining notes are on the crystal's structure and ground state.", "In a crystal of molecules, the gap in r²SCAN+rVV10 was typically 35 to 45% narrower than by G₀W₀ in our tests."], "structure": {"cell": {"a": 8.825, "b": 6.866, "c": 11.621, "beta": 110.54}, "sites": [["C", "2e", 0.0112, 0.25, 0.0801], ["C", "2e", 0.0324, 0.25, 0.8701], ["C", "2e", 0.3982, 0.25, 0.4632], ["C", "2e", 0.419, 0.25, 0.3493], ["C", "2e", 0.4339, 0.25, 0.1079], ["C", "2e", 0.5345, 0.25, 0.5696], ["C", "2e", 0.5718, 0.25, 0.3391], ["C", "2e", 0.5949, 0.25, 0.2149], ["C", "2e", 0.6898, 0.25, 0.5608], ["C", "2e", 0.705, 0.25, 0.7591], ["C", "2e", 0.7084, 0.25, 0.4471], ["C", "2e", 0.766, 0.25, 0.8861], ["C", "2e", 0.8012, 0.25, 0.686], ["C", "2e", 0.9343, 0.25, 0.9429], ["C", "2e", 0.969, 0.25, 0.7429], ["C", "4f", 0.3097, 0.5675, 0.7949], ["H", "2e", 0.0473, 0.25, 0.689], ["H", "2e", 0.1625, 0.25, 0.9159], ["H", "2e", 0.31, 0.25, 0.269], ["H", "2e", 0.4566, 0.25, 0.0213], ["H", "2e", 0.6866, 0.25, 0.9392], ["H", "2e", 0.8293, 0.25, 0.4427], ["H", "2e", 0.9222, 0.25, 0.1253], ["H", "4f", 0.0876, 0.1218, 0.112], ["H", "4f", 0.188, 0.5677, 0.726], ["H", "4f", 0.2976, 0.5626, 0.8854], ["H", "4f", 0.3617, 0.1209, 0.1087], ["H", "4f", 0.3708, 0.0649, 0.7827], ["O", "2e", 0.1209, 0.25, 0.3683], ["O", "2e", 0.2204, 0.25, 0.5674], ["O", "2e", 0.5423, 0.25, 0.6885], ["N", "2e", 0.2354, 0.25, 0.4662]], "relaxed_in": "r²SCAN+rVV10", "starting_structure": "a measured one from the Crystallography Open Database"}, "values": {"mean_charges_e": {"C": 0.07, "H": 0.04, "O": -0.71, "N": 0.35}, "charges_of_unlike_sites_e": {"C1": -0.01, "C2": -0.03, "C3": 0.29, "C4": -0.01, "C5": -0.03, "C6": 0.53, "C7": 0.02, "C8": 0.1, "C9": 0.0, "C10": 0.39, "C11": -0.02, "C12": -0.01, "C13": 0.01, "C14": 0.0, "C15": -0.01, "C16": -0.03, "H1": 0.1, "H2": 0.05, "H3": 0.11, "H4": 0.0, "H5": 0.05, "H6": 0.09, "H7": 0.03, "H8": 0.03, "H9": 0.03, "H10": -0.01, "H11": 0.01, "H12": 0.03, "O1": -0.49, "O2": -0.49, "O3": -1.15}, "mean_basin_volumes_Å3": {"C": 9.5, "H": 6.4, "O": 15.8, "N": 7.3}}, "ground_state": {"method": "r²SCAN+rVV10", "program": "our DFT code", "energy_above_hull_meV_per_atom": 240, "magnetic_order": "none"}, "notes_on_the_results": {"notes": ["The remaining notes are on the crystal's structure and ground state.", "Its volume ends 7% smaller than in the measured structure from which it began. The calculation leaves out thermal and zero-point expansion.", "The crystal's relaxation began in space group P2_1 with 76 atoms in the primitive cell, and ended within 0.03 Å of the higher symmetry of space group P2_1/m."]}, "run_times": {"this_property": ["Our DFT code, r²SCAN+rVV10 single point with Bader charges (76 atoms, 72 k-points): 81 s on 16 vCPUs (Intel Xeon)."]}}